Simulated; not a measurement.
{"formula": "La3CrAl3Ge2", "space_group": "P-62m", "property": "altermagnetism and spin splitting", "method": {"name": "r²SCAN", "program": "dft", "known_error": "Its classing of a given order agreed with a second analysis for all 137 antiferromagnets in our tests, so it is as sure as the calculated order and structure."}, "notes": ["In the calculated order, spins are opposed in half of the Cr–Cr pairs at 4.48 Å. The real crystal's pattern can be another.", "The remaining notes are on the crystal's structure and ground state.", "r²SCAN puts the magnetic metals Cr, Fe and Co too low in energy beside many of their compounds, so one that has been made can seem unstable, most of all where that element is among its competing phases.", "r²SCAN can give a metal moments that are too large, or that the real one lacks, and can choose the wrong order."], "caution": "The crystal's structure or ground state is in some doubt; see the notes after the results.", "values": {"is_altermagnet": false, "largest_spin_moment_within_a_sphere_μB": 3.27}, "structure": {"cell": {"a": 7.286, "c": 4.481}, "sites": [["La", "3f", 0.4082, 0, 0], ["Cr", "1a", 0, 0, 0], ["Al", "3g", 0.7703, 0, 0.5], ["Ge", "2d", "1/3", "2/3", 0.5]], "relaxed_in": "r²SCAN", "starting_structure": "a calculated one from the Alexandria database"}, "ground_state": {"method": "r²SCAN", "program": "dft", "energy_above_hull_meV_per_atom": 44, "magnetic_order": "antiferromagnetic"}, "notes_on_the_results": {"notes": ["It isn't an altermagnet, since a translation takes one spin's atoms to the other's, which makes the two spins' bands the same at every k-point. None of the orders that were searched is one.", "The remaining notes are on the crystal's structure and ground state.", "In its magnetic order, a distortion shifts atoms by up to 0.04 Å, which is averaged out in the structure that is given."]}}